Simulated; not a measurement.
{"property": "capture of carriers at a defect's level", "host": "germanium", "formula": "Ge", "space_group": "Fd-3m", "defect": "Cr on a site of Ge", "symbol": "Cr_Ge", "level": "(-1/-2)", "series": ["Capture at the levels of Cr_Ge in germanium", "Capture at the (-1/-2) level of Cr_Ge in germanium, alone and with a neighbouring defect", "Capture at the (-1/-2) level of defects on a site of Ge in germanium", "Capture at the (-1/-2) level of Cr on a group-IV site, in several hosts"], "method": "Every value is calculated by DFT, and not measured, in our plane-wave PAW DFT code. Each is under its method's name: the screened hybrid HSE06; DD-r²SCAN, which is r²SCAN with a share of 1/ε∞ = 0.065 of unscreened exact exchange; the middle-range hybrid HISS; or plain r²SCAN, whose gap is too narrow. The cell has 216 sites, on the measured lattice (at 298 K, doi:10.1107/S0021889875010965), with a shifted 2×2×2 k-mesh and smooth cutoffs centred on 390 eV (HSE06 and HISS) and 480 eV (DD-r²SCAN and r²SCAN). The defect's runs and the band edges take large frozen cores for Ge. Each charge's start came from a search of many sites, shapes and spins in r²SCAN and HSE06. HSE06 relaxed those starts. To find two states that a downhill path joins, one charge's structure is then given the other charge and relaxed. Each method relaxed both states at those spins, and followed each along the line through the minima, with closed shells kept unpolarised. Lower electronic states were searched for at both minima's structures, and not at the other points. The points take a looser SCF tolerance than the default, which moved a test's energy by under 0.2 meV. Where the carrier leaves its orbital on the defect, the difference of the two curves is extended as a straight line. Levels have Kumagai and Oba's correction (Phys. Rev. B 89, 195205), and count from that method's own band edges. Cross-sections follow Alkauskas, Yan and Van de Walle (Phys. Rev. B 90, 075202), on each method's anharmonic curves. All take HSE06's electron–phonon coupling with the bands within 26 meV of the edge, uncorrected for the cell's charge, and a point charge's Sommerfeld factor at HSE06's harmonic mean mass. That analysis is by our own code. There is no spin–orbit coupling, dispersion term, vibrational entropy or narrowing of the gap by vibrations.", "lab_check": {"result": "This kind missed most of the marks that were set before it was compared with measurements. Only its levels passed. The figures are HSE06's, mostly for Si, Ge and GaN, and no gate oxide or silicon nitride was checked.", "levels": "Passed in HSE06 and DD-r²SCAN, and missed in the other two. 55 of 57 were found, and missed by 0.13 eV on average (10% of the gap), and by up to 0.67. DD-r²SCAN's missed by 0.13, HISS's by 0.18 and r²SCAN's by 0.28. Differences within a host missed by 0.14 eV, which is 90% of their mean size, though those over 0.2 eV had the right sign in 93% of pairs. The only three in oxides (Ga₂O₃ and ZnO) were all about 0.4 eV too shallow (34 to 71% of their depth). HSE06's gaps of GaN and AlN are 8% too narrow, and the other hybrids' 5 to 16% too wide. Oxides' gaps may be further off.", "relaxation_energies": "Missed. 20 were too large by 0.17 eV on average (53% of the measured mean), as an offset and not a factor, and the other hybrids' were larger still. In GaN about 0.07 eV of that comes from how the measured ones are defined. Changes within a host were good to 28%, and those over 0.1 eV had the right sign in 96% of pairs. Ten phonon energies were 37% too low, largely as they leave out the ions beyond the cell.", "light": "Missed. All 16 energies were too low, by 0.45 eV on average (17%; DD-r²SCAN's missed by 12% and HISS's by 11%) and by up to 1.3 in ZnO, though changes over 0.2 eV within a host all had the right sign. Ten widths in GaN were within 11% on average, but their order was unreliable.", "cross_sections": "Missed badly. 30 of 44 got a value. The 16 that release under three times their relaxation energy were off by a median factor of 10, and by up to 10⁵. The other 14 were off by a median factor of about 6,000, and by up to 10¹⁰ or more, nearly all too low, as were all 7 at attractive centres.", "barriers": "Missed. The cross-sections' own had a value for only 11, which missed by 0.02 eV on average, or as much as their size. Of the 16 classical barriers on the curves, 8 were under 0.1 eV, and the rest were 0.12 to 2.3 eV. So a high barrier or a small cross-section here doesn't show that the real capture is slow."}, "known_error": "A random sample, of 69 levels of 25 defects, was repeated in HSE06 in a cell about twice as large, at one k-point. In gaps over 2 eV the levels moved by 0.3% of the gap on average, the relaxation energies by 1.5% of their mean and the barriers by 5% of theirs. In narrower gaps those were 1.3%, 7% and 27%, the last mostly in a few cases. Cross-sections typically moved under twofold, but at worst by over 10⁵ (in Ge). By the later, fuller set of those repeats, about one in nine distances between the minima, and one in seven Huang–Rhys factors, moved by 10% or more. Searching 26 crossings in all coordinates changed their barriers by about 20% of their mean, and lowered 5 by over 0.1 eV. In a small cell, VASP's HSE06 repeated 172 sums of the two relaxation energies to 0.3% of their mean in the wider gaps, and to 0.5% in the narrower. In one more it ended in another electronic state, and was 55% higher. A barrier that rests on an extended curve is rough. Searching 47 defects again, with three times the random moves, found a state that was over 0.1 eV lower at 5 of their 154 stable charges (3%), all in oxides.", "definitions": "Q is the mass-weighted distance along the straight line from the higher charge's minimum (x = 0) to the lower's (x = 1). A charge's relaxation energy is its energy at the other's structure above its own minimum. Its phonon energy is from the cell's curvature along Q about that minimum, and its Huang–Rhys factor counts the phonons in its relaxation. A barrier on the curves is the least classical energy at which the two states meet, with the carrier at its band's edge. Tunnelling or a crossing off the line can make a real activation energy far lower, and a repulsive centre's field adds to it. Marcus's is (released − λ)²/4λ, for the mean relaxation energy λ, where the two are within twofold. A capture is inverted if it releases more than the final charge's relaxation energy. Light's energies are vertical ones, between the level and that band's edge. They're given where they lie in the gap and both charges keep the carrier on the defect, and don't show that it glows. A width is at half height, for a Gaussian. It takes one vibration along the line for all those in the cell, and so is narrower than they would give wherever soft and stiff ones both take part. A cross-section is for direct capture by many phonons alone, into one final structure, and is the coefficient over √(3kT/m), with the density-of-states mass. It leaves out capture through excited or hydrogen-like states, other vibrations, Auger capture and light, so a real one can be far larger. The carrier is taken to be in its band, though many oxides trap holes by themselves. A host's atom between the sites, with an empty site beside it, has sometimes just swung aside by about 1 Å, with its bonds whole. A small v is a vacancy.", "notes_with_values_in_HSE06_unless_they_name_another_method": ["Some of these results are doubtful; see the notes after them."], "band_gap_eV": {"HSE06": 0.79, "DD-r²SCAN": 0.7, "HISS": 1.06, "r²SCAN": 0.45}, "level_above_valence_band_eV": {"HSE06": 0.76, "DD-r²SCAN": 0.78, "HISS": 0.83, "r²SCAN": 0.67}, "distance_between_the_minima_u½Å": {"HSE06": 3.37, "DD-r²SCAN": 2.96, "HISS": 2.91, "r²SCAN": 2.83}, "longest_move_of_an_atom_Å": {"HSE06": 0.18, "DD-r²SCAN": 0.15, "HISS": 0.15, "r²SCAN": 0.15}, "states": [{"charge": -1, "net_spin_μB": 3, "structure_in_HSE06": "One Cr lies on a 4-fold site of Ge, with 4 Ge at 2.44 to 2.47 Å.", "relaxation_energy_eV": {"HSE06": 0.12, "DD-r²SCAN": 0.1, "HISS": 0.12, "r²SCAN": 0.03}, "phonon_energy_meV": {"HSE06": 10, "DD-r²SCAN": 11, "HISS": 11, "r²SCAN": 10}, "Huang_Rhys_factor": {"HSE06": 12.0, "DD-r²SCAN": 8.9, "HISS": 11.0, "r²SCAN": 3.0}}, {"charge": -2, "net_spin_μB": 4, "structure_in_HSE06": "One Cr lies on a 4-fold site of Ge, with 4 Ge at 2.44 Å.", "relaxation_energy_eV": {"HSE06": 0.09, "DD-r²SCAN": 0.08, "HISS": 0.09, "r²SCAN": 0.01}, "phonon_energy_meV": {"HSE06": 8, "DD-r²SCAN": 9, "HISS": 10, "r²SCAN": 8}, "Huang_Rhys_factor": {"HSE06": 11.0, "DD-r²SCAN": 9.2, "HISS": 9.6, "r²SCAN": 0.68}}], "electron_capture": {"reaction": "Cr_Ge(-1) + e⁻ → Cr_Ge(-2)", "centre": "repulsive", "energy_released_eV": {"HSE06": 0.04, "DD-r²SCAN": -0.08, "HISS": 0.23, "r²SCAN": -0.23}, "barrier_rests_on_an_extended_curve_in": "DD-r²SCAN and r²SCAN", "barrier_on_the_curves_eV": {"HSE06": 0.01, "DD-r²SCAN": 0.08, "HISS": 0.1, "r²SCAN": 0.93}, "Marcus's_barrier_eV": {"HSE06": 0.01, "DD-r²SCAN": 0.08, "HISS": 0.04}, "emitted_light_eV": {"HISS": 0.14}, "its_width_at_0_K_eV": {"HISS": 0.06}, "absorbed_light_that_frees_the_carrier_eV": {"HSE06": 0.15, "HISS": 0.35}, "no_cross_section": "No usable electron–phonon coupling was obtained."}, "hole_capture": {"reaction": "Cr_Ge(-2) + h⁺ → Cr_Ge(-1)", "centre": "attractive", "energy_released_eV": {"HSE06": 0.76, "DD-r²SCAN": 0.78, "HISS": 0.83, "r²SCAN": 0.67}, "barrier_rests_on_an_extended_curve_in": "HSE06, DD-r²SCAN, HISS and r²SCAN", "barrier_on_the_curves_eV": {"HSE06": 0.81, "DD-r²SCAN": 1.02, "HISS": 1.07, "r²SCAN": "over 2.5"}, "Marcus's_barrier_eV": {"HSE06": 1.03, "DD-r²SCAN": 1.37, "HISS": 1.24}, "emitted_light_eV": {"HSE06": 0.64, "DD-r²SCAN": 0.69, "HISS": 0.71}, "absorbed_light_that_frees_the_carrier_eV": {"HISS": 0.93}, "doubts_on_the_cross_section": "In HSE06 the capture releases over three times its relaxation energy, where one vibration gives far too little, and other routes usually take over. An attractive centre often captures much faster through its hydrogen-like states.", "direct_multiphonon_cross_section_at_300_K_cm²": {"HSE06": "under 1e-24", "DD-r²SCAN": "under 1e-24", "HISS": "under 1e-24", "r²SCAN": "under 1e-24"}, "in_HSE06": {"coupling_eV_per_u½Å": 0.0056, "coupling_taken_at": "Cr_Ge(-1)", "Sommerfeld_factor_at_300_K": 5.9}}, "agreement_between_methods": {"the_level_lies": {"in the gap's upper half": "HSE06 and HISS", "outside the gap": "DD-r²SCAN and r²SCAN"}, "the_lower_barrier_on_the_curves_is": {"the electron's": "HSE06, DD-r²SCAN, HISS and r²SCAN"}, "the_electron's_capture_is": {"not inverted": "HSE06, DD-r²SCAN and r²SCAN", "inverted": "HISS"}, "the_hole's_capture_is": {"inverted": "HSE06, DD-r²SCAN, HISS and r²SCAN"}, "range_of_λ_among_the_hybrids_as_percent_of_its_mean": 19}, "atoms_in_HSE06": {"orbital_that_takes_the_carrier": "By Löwdin's projections at x = 0.5 and one k-point, which can make like atoms differ, it has 30% on Cr1 (mostly d), 16% on Ge3 (mostly p) and 12% on Ge4 (mostly p), and 11% on the half of the atoms that is furthest from the defect.", "bonds_and_near_distances_that_change_most_Å_from_-1_to_-2": ["Ge3–Ge5 2.458 → 2.408", "Ge6–Ge4 2.458 → 2.408", "Ge8–Ge6 2.454 → 2.423", "Ge5–Ge7 2.454 → 2.423", "Ge4–Cr1 2.472 → 2.444", "Ge3–Cr1 2.472 → 2.444"], "columns": "atom | place at x = 0, in Å from the defect's middle | move to x = 1, in Å | moments at x = 0 and 1, in μB", "nearest_atoms": ["Cr1 | 0.00 0.00 0.00 | 0.00 0.00 -0.18 | 3.45 3.69", "Ge1 | 1.51 1.51 1.17 | -0.06 -0.06 -0.02 | -0.01 0.03", "Ge2 | -1.51 -1.51 1.17 | 0.06 0.06 -0.02 | -0.01 0.03", "Ge3 | -1.36 1.36 -1.55 | -0.09 0.09 0.05 | -0.07 0.03", "Ge4 | 1.36 -1.36 -1.55 | 0.10 -0.09 0.05 | -0.07 0.03", "Ge5 | -2.81 2.81 -0.19 | -0.08 0.08 -0.01 | -0.02 0.01", "Ge6 | 2.81 -2.81 -0.19 | 0.08 -0.08 -0.01 | -0.02 0.01", "Ge7 | -4.24 4.24 -1.59 | -0.05 0.05 -0.01 | -0.01 0.01", "Ge8 | 4.23 -4.24 -1.59 | 0.05 -0.05 -0.01 | -0.01 0.01"]}, "curves_in_HSE06": {"columns": "x | Q in u½Å | the cell's energy in eV above its own minimum, of Cr_Ge(-1) | of Cr_Ge(-2). Brackets mark a point that the curve leaves out, as one charge's electrons are changing their state there or before it, and a dash one that wasn't obtained.", "points": ["-4.04 | -13.64 | 2.574 | –", "-2.94 | -9.93 | 1.387 | –", "-1.96 | -6.63 | 0.613 | (0.804)", "-1.00 | -3.39 | 0.154 | 0.382", "0.00 | 0.00 | 0.000 | 0.089", "0.25 | 0.84 | 0.008 | 0.050", "0.50 | 1.69 | 0.034 | 0.022", "0.75 | 2.53 | 0.075 | 0.005", "1.00 | 3.37 | (0.118) | 0.000", "2.25 | 7.60 | (0.220) | 0.158", "3.38 | 11.40 | – | 0.656", "4.32 | 14.59 | – | 1.436", "5.27 | 17.79 | – | 2.620"]}, "host_crystal": {"primitive_cell_Å": ["0.0000 2.8289 -2.8289", "-2.8285 -2.8288 0.0000", "0.0000 2.8289 2.8289"], "supercell_matrix": [[3, 6, 3], [3, 0, 3], [3, 0, -3]], "nearest_image_Å": 17, "means_over_directions_in_HSE06": {"optical_permittivity": 15.36, "static_permittivity": 15.4}, "masses_of_one_band_and_valley_in_HSE06": {"electron": {"density_of_states": 0.21, "harmonic_mean": 0.12}, "hole": {"density_of_states": 0.39, "harmonic_mean": 0.077}}}, "notes_on_the_results": {"notes_with_values_in_HSE06_unless_they_name_another_method": ["In HSE06, DD-r²SCAN, HISS and r²SCAN the carrier changes its orbital on the defect between the minima. The curves keep to one orbital, so barriers beyond that change are less sure.", "In DD-r²SCAN and r²SCAN the level lies outside the gap, so one of the two charges would give up its carrier to a band."]}, "run_times": ["HSE06 relaxation and search for lower electronic states in our DFT code, 3 runs (216 atoms): 87 to 96 s each on one H200.", "HSE06 in our DFT code: both charges' relaxations, the points of both curves, and the searches for lower electronic states (216 atoms): 593 s on one H200.", "HSE06 relaxation of the perfect supercell, and band edges in the primitive cell, in our DFT code (216 atoms): 19 s on one H200.", "HSE06 electron–phonon couplings with the band edges in our DFT code (216 atoms): 436 s on one H200.", "DD-r²SCAN in our DFT code: both charges' relaxations, the points of both curves, and the searches for lower electronic states (216 atoms): 1,078 s on one H100.", "DD-r²SCAN relaxation of the perfect supercell, and band edges in the primitive cell, in our DFT code (216 atoms): 20 s on one H200.", "HISS in our DFT code: both charges' relaxations, the points of both curves, and the searches for lower electronic states (216 atoms): 953 s on one H200.", "HISS relaxation of the perfect supercell, and band edges in the primitive cell, in our DFT code (216 atoms): 32 s on one H200.", "r²SCAN in our DFT code: both charges' relaxations, the points of both curves, and the searches for lower electronic states (216 atoms): 3,880 s on 32 vCPUs (AMD EPYC).", "r²SCAN relaxation of the perfect supercell, and band edges in the primitive cell, in our DFT code (216 atoms): 67 s on 32 vCPUs (AMD EPYC)."]}